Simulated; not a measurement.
{"formula": "Pd7As", "space_group": "Fm-3m", "property": "magnetic ground state among collinear orders", "method": {"name": "r²SCAN", "program": "dft", "known_error": "On metals with no moment on V to Ni or in an f shell in our tests, it told rightly whether a magnet has a net moment or is an antiferromagnet in 4 of 7, gave moments to 7 of 18 that have no magnetic order, and made weak magnets' moments several times too large. Its competing phases and elements may have used any of our builds. Put on one zero, their energies agreed within 0.13 meV per atom in nine of ten, but about one magnetic run in fifty ended in another state."}, "notes": ["The moments are spins alone, and a site's is that within a sphere whose radius is about 0.4 of its atom's shortest bond.", "A label such as Pd1 counts that element's sites, in the structure's order."], "caution": "Some of these results are doubtful; see the notes after them.", "structure": {"cell": {"a": 7.824}, "sites": [["Pd", "4a", 0, 0, 0], ["Pd", "24d", 0, 0.25, 0.25], ["As", "4b", 0.5, 0.5, 0.5]], "relaxed_in": "r²SCAN", "starting_structure": "a calculated one from the Alexandria database"}, "values": {"magnetic_order": "ferromagnetic", "kind_of_order_is_decided_in_this_method": false, "net_moment_μB_per_formula_unit": 0.81, "magnetisation_T": 0.079, "site_moments_μB": {"Pd1": 0.19, "Pd2": 0.11}, "spin_polarisation_at_fermi_level_percent": -31, "list_of_orders": [{"order": "parallel spins", "energy_meV_per_magnetic_atom": 0}, {"order": "no moments", "energy_meV_per_magnetic_atom": 0.4}]}, "ground_state": {"method": "r²SCAN", "program": "dft", "energy_above_hull_meV_per_atom": 90}, "notes_on_the_results": {"notes": ["By their coarse meshes of k-points, the list's energies can be several meV off.", "The polarisation is averaged over about 0.1 eV, and is negative since it favours the minority spin.", "The magnetic order is undecided, since the lowest states are too close to rank with confidence. One of them has no moments, and the values are for another. DFT often gives a metal weak moments that the real one lacks, so this one's may not be real.", "This is the lowest state found from four collinear starts. The list's distances and energies, per Pd, are from rougher runs with fewer k-points, on the structure relaxed from parallel spins. With the full k-points, and relaxed only where that promised a gain, the best other state lies 0.8 meV per Pd higher."]}}